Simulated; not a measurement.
{"formula": "Ag0.367Cu0.633AlO2", "space_group": "R-3m", "property": "random alloy", "of": {"alloy": "Ag1-xCuxAlO2", "x": 0.633}, "method": {"name": "r²SCAN on a special quasirandom cell of 120 atoms, at 0 K and without the entropy of mixing; the gap is HSE06's without spin–orbit coupling, self-consistent on one k-point, plus what a dense mesh adds in the end members, and with degenerate band edges averaged", "program": "The DFT code, and icet 4.0 for the arrangement", "known_error": "In our tests on 80 compounds of Cu or Ag, HSE06 missed the measured gap by 0.35 eV on average, and was usually too narrow."}, "notes": ["The distances are means over each shared site's 2 nearest atoms.", "The formation energy is relative to fcc Cu, fcc Ag, fcc Al and O₂ molecules.", "r²SCAN binds monovalent Cu in oxides too weakly against divalent Cu and the metal, by about 0.1 eV for each Cu atom in our test against measurement. So it makes Cu₂O unstable against CuO and Cu, though the real one is stable.", "Coordinates of k are in the reciprocal axes of the conventional cell."], "caution": "Some of these results are doubtful; see the notes after them.", "structure": {"cell": {"a": 2.856, "c": 17.484}, "sites": [[{"Ag": 0.367, "Cu": 0.633}, "3a", 0, 0, 0], ["Al", "3b", 0, 0, 0.5], ["O", "6c", 0, 0, 0.1117]], "relaxed_in": "r²SCAN", "starting_structure": "one between the relaxed AgAlO2 and CuAlO2, both begun in the structure of AgAlO2, which is a calculated one from the Materials Cloud three-dimensional crystals database, as copied in the data set Massive Atomic Diversity"}, "values": {"band_gap_eV": 3.12, "band_gap_with_spin_orbit_eV": 3.11, "gap_type": null, "bowing_at_this_x_eV": null, "end_members_gaps_in_this_structure_eV": {"AgAlO2": 2.8, "CuAlO2": 3.5}, "mixing_energy_meV_per_atom": 12.6, "interaction_parameter_eV_per_shared_site": 0.217, "formation_energy_eV_per_atom": -2.236, "density_g_per_cm3": 5.6, "volume_Å3_per_atom": 10.29, "volume_above_vegards_law_percent": -0.1, "mean_nearest_neighbour_distances_Å": {"Ag–O": 2.05, "Cu–O": 1.9}}, "ground_state": {"method": "r²SCAN", "program": "dft", "energy_above_hull_meV_per_atom": 32}, "notes_on_the_results": {"notes": ["The valence top has only 45% of its weight near k = (0.2, 0.4, 1), unlike an end member's, so the gap counts as neither direct nor indirect. It may be narrower in a larger cell.", "The bowing has no value, since a band edge is unlike the end members'. Taken as they stand, the gaps would give 0.58 eV.", "Among measured and predicted phases the hull is of Al2O3 (R-3c), CuAlO2 (P6_3/mmc), CuO (C2/c) and Ag, and lies 19 meV per atom below the end members in this structure, from which the mixing energy is taken.", "The structure is the supercell's average, in AgAlO2's symmetry, and the atoms lie up to 0.16 Å from its sites. A learned potential took the relaxation's first steps, and DFT finished it."]}, "run_times": {"this_property": ["r²SCAN single point, 3 runs (4 atoms): from 5 s (1,024 k-points) to 6 s (240 k-points) on 4 vCPUs (AMD EPYC), summing to 17 s.", "r²SCAN relaxation (4 atoms, 256 k-points, 5 steps): 5 s on 4 vCPUs (AMD EPYC).", "r²SCAN single point with band energies, 2 runs (4 atoms, 256 k-points): 4 s (bands at 155 k-points) and 4 s (bands at 28 k-points) on 4 vCPUs (AMD EPYC).", "The learned potential PET-MAD, first guess at the structure, which DFT may not use (4 atoms): 14 s on 4 vCPUs (Intel Xeon).", "r²SCAN single point, 3 runs (4 atoms): from 3 s (240 k-points) to 4 s (1,323 k-points) on 4 vCPUs (AMD EPYC), summing to 11 s.", "r²SCAN relaxation (4 atoms, 256 k-points, 6 steps): 4 s on 4 vCPUs (AMD EPYC).", "r²SCAN relaxation (120 atoms, 2×2×2 k-mesh, 4 steps): 33 s on 16 vCPUs (AMD EPYC).", "r²SCAN single point with band energies, 4 runs (4 atoms): from 2 s (30 k-points, bands at 7 k-points) to 3 s (256 k-points, bands at 50 k-points) on 4 vCPUs (AMD EPYC), summing to 10 s.", "r²SCAN single point with band energies (120 atoms, 1 k-point, bands at 25 k-points): 81 s on 16 vCPUs (AMD EPYC).", "The learned potential PET-MAD, relaxations of the shaken end members, with the choice of their supercell (120 atoms): 45 s on 4 vCPUs (AMD EPYC).", "HSE06 single point with band energies, 4 runs (4 atoms, bands at 7 k-points): from 8 s (256 k-points) to 8 s (30 k-points) on 16 vCPUs (Intel Xeon), summing to 32 s.", "icet and the learned potential PET-MAD, search for a special quasirandom structure, and its relaxation to start DFT from (120 atoms): 46 s on 4 vCPUs (AMD EPYC).", "r²SCAN+SOC single point with band energies, 2 runs (4 atoms, 30 k-points, bands at 7 k-points): 3 s each on 4 vCPUs (AMD EPYC).", "HSE06 single point with unfolded bands (120 atoms, 1 k-point, bands at 7 k-points): 31 min on 16 vCPUs (AMD EPYC).", "Together these used 9.2 vCPU-hours.", "Its runs, timed or not, include those on its pure end members."]}}